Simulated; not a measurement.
{"step": "Al(CH3CH(CH2)CH3)3* + TiI4* → Al(CH3CH(CH2)CH3)3I* + TiI3*", "abbreviations": {"CH3CH(CH2)CH3": "isobutyl, C4H9"}, "face": "Al₃Ti(110)", "about": "Part of a network of reactions for the thermal atomic layer deposition of Al3Ti on itself. The slab was cut from the crystal at rev-vdW-DF2's lattice (a = 3.833, c = 8.610 Å), and is 8.1 Å thick, with its lowest 57% of atoms held and Al outermost. In rev-vdW-DF2 it had the lowest surface energy of 23 endings of 9 low-index faces that aren't polar, each in its smallest cell, at chemical potentials midway between those of the film's equilibria with its two neighbouring solids. In rev-vdW-DF2's tests of this slab with Cl, CO and an adatom, a finer k-mesh than the energies' moved an energy of adsorption by up to 0.03 eV (1.9%), a wider cell (where the site was the same) by 0.007 eV (0.5%), and more held layers by 0.07 eV (4.5%), where the percentages are of those energies' mean size.", "method": "Plane-wave PAW DFT in our DFT code. rev-vdW-DF2 made the structures and vibrations, from starts that learned potentials proposed, and r²SCAN+rVV10, optB88-vdW and RPBE are single points on those structures. optB88-vdW is close kin to rev-vdW-DF2, so their agreement shows little, and RPBE has no dispersion, so it binds large fragments too weakly. A star marks what is adsorbed. Each fragment is alone in its cell on a clean face, where a film that grows is crowded and rough. Energies are electronic, with no zero-point energy unless they say so. The slab is Al88Ti24, with its lowest 64 atoms held, in a cell of 1.87 nm² by 30 Å, with a dipole correction. Its k-mesh is 2×2 shifted for structures and 2×2 shifted for energies, which are extrapolated from a Gaussian smearing of 0.2 eV. Each energy had a search for lower electronic states. rev-vdW-DF2's also tested for a magnet, and the other methods have spin only where it found one. Wavenumbers are with the slab held still, so by the reduced mass the stretch of a bond to one of its atoms is too low, by up to about half where that atom is much the lighter. Reactants and products are each at their lowest found, and apart, from runs that aren't among those timed here. For a metal complex that any cycle doses, a whole silane, H2, O2, O3 and N2O, that is only among the forms in which it lands from the gas. Atoms count as bonded within 1.22 times the sum of their covalent radii plus 0.1 Å, and hollows of different stacking aren't told apart.", "search": "The learned potential PET-MAD began 36 scans and 80 guesses with the bonds half made, and refined the lowest, which it also tried at 24 other places. Another learned potential climbed from 32 copies of the lowest tops. DFT tried 4 of the lowest paths, and a lower one may exist. Moves between sites and conformers are taken to be faster than the step. One calculator jumped between all these structures, which is the likely cause of any warning on its trajectory's energy.", "known_errors": ["Against 15 barriers of small molecules on Ru, Rh, Ir and NiAl, derived from measurements (three are those of functionals that match molecular beams, one of them RPBE), the mean absolute error was 0.41 eV (46% of the mean size) in rev-vdW-DF2, 0.50 (55%) in r²SCAN+rVV10, 0.35 (39%) in optB88-vdW and 0.16 (18%) in RPBE. On average rev-vdW-DF2 put the 7 from the gas 0.56 eV (77%) too low, the 5 splittings on the surface 0.29 eV (31%) too low and the 3 recombinations 0.28 eV (22%) too high. In rev-vdW-DF2, 29 differences between them of over 0.2 eV (0.87 on average) were 58% off, and 86% had the right sign. So rev-vdW-DF2 missed our pass mark (0.2 eV and 25%, with differences under 50% off and 85% right in sign). RPBE met it. Trends between faces are barely tested. No measured case had a halogen, a precursor or a large ligand, or was on Mo or a silicide.", "In all 26 whole reactions that were checked against tabulated enthalpies (of metal halides, carbonyls and RuO₄), all four methods put the way from the gaseous precursor to the film too far uphill, by a mean 1.6 to 1.9 eV a molecule (47% to 57% of the mean size). Their spread doesn't show this error, and how it's shared among the steps is unknown.", "A random 162 steps were searched again on PET-MAD alone, about three times as hard and from another seed. In rev-vdW-DF2 its top was over 0.1 eV lower (about 14% of a typical barrier) in 24, and that much higher in 11. Only 10 of the lower ones were converged saddles that lead to the products, and those were at most 0.5 eV lower.", "As a test of the program alone, VASP made r²SCAN+rVV10 single points on the same structures for 1099 steps of smaller fragments without spin. Its barriers differed from our DFT code's by a mean 0.004 eV (0.6% of their mean size), and by at most 0.03."], "outcome": "The top is a saddle that was converged on DFT's forces, with a negative curvature along its mode. DFT relaxations from its two sides gave the structures before and after it. Those could stop at 0.05 eV/Å, so either may be a shelf and no true minimum.", "top_above_the_reactants_eV": {"rev-vdW-DF2": 0.26, "r²SCAN+rVV10": 0.29, "optB88-vdW": 0.09, "RPBE": 0.08, "range": "0.21 eV, 117% of their mean size (0.20 eV without RPBE)"}, "reaction_energy_eV": {"rev-vdW-DF2": 0.02, "r²SCAN+rVV10": 0.13, "optB88-vdW": -0.07, "RPBE": -0.41, "range": "0.54 eV, 343% of their mean size (0.20 eV without RPBE)", "signs": "differ"}, "rates": {"about": "By transition-state theory, at kT/h over the highest in free energy of the top and the two sides, with no tunnelling, diffusion or count of equivalent paths. Where two fragments meet, a constant is per site, and is to be multiplied by both coverages. The adsorbate's atoms vibrate harmonically on a rigid slab, with imaginary modes and those under 50 cm⁻¹ raised to that, which understates the entropy of what is loosely bound.", "°C": [200, 300, 400], "forward": {"rev-vdW-DF2_zero_point_change_to_the_top_eV": -0.02, "rev-vdW-DF2_prefactor_over_the_top_at_300_°C_per_s": "7.3e+12", "log10_rate_constant_per_s": {"rev-vdW-DF2": [10.2, 10.7, 11.0], "r²SCAN+rVV10": [9.9, 10.4, 10.8], "optB88-vdW": [12.1, 12.3, 12.4], "RPBE": [12.2, 12.3, 12.4], "range": [2.3, 1.9, 1.6], "range_without_RPBE": [2.2, 1.9, 1.6]}}, "backward": {"rev-vdW-DF2_zero_point_change_to_the_top_eV": 0.02, "rev-vdW-DF2_prefactor_over_the_top_at_300_°C_per_s": "6.6e+11", "log10_rate_constant_per_s": {"rev-vdW-DF2": [9.1, 9.6, 9.9], "r²SCAN+rVV10": [9.9, 10.2, 10.5], "optB88-vdW": [10.0, 10.3, 10.5], "RPBE": [6.4, 7.4, 8.0], "range": [3.6, 2.9, 2.5], "range_without_RPBE": [0.9, 0.7, 0.6]}}}, "in_rev-vdW-DF2": {"apart": {"Al(CH3CH(CH2)CH3)3*": "Al to 2 Al; C to 1 Al", "TiI4*": "Ti to 4 Al and 1 Ti; I to 1 Al (×4)", "Al(CH3CH(CH2)CH3)3I*": "I to 1 Al", "TiI3*": "Ti to 4 Al and 1 Ti; I to 1 Al (×2); I to 2 Al"}, "along_the_path": {"before": {"eV_against_the_top_on_the_structures_mesh": -0.05, "parting_Ti41–I42_Å": 2.92, "forming_Al1–I42_Å": 3.49, "bonded": "Ti to 4 Al and 1 Ti; I to 1 Al (×4)"}, "top": {"eV_against_the_top_on_the_structures_mesh": 0.0, "parting_Ti41–I42_Å": 3.54, "forming_Al1–I42_Å": 3.14, "bonded": "Ti to 4 Al and 1 Ti; I to 2 Al; I to 1 Al (×3)"}, "after": {"eV_against_the_top_on_the_structures_mesh": -0.03, "parting_Ti41–I42_Å": 4.16, "forming_Al1–I42_Å": 3.05, "bonded": "Ti to 4 Al and 1 Ti; I to 2 Al; I to 1 Al (×3)"}}, "at_the_top": {"bonds_to_the_slab_Å": {"Ti41–Ti(s)": [2.75], "Ti41–Al(s)": [2.96, 2.97, 3.02, 3.02], "I42–Al(s)": [2.84, 2.87], "I43–Al(s)": [2.76], "I44–Al(s)": [2.8], "I45–Al(s)": [2.75]}, "own_bonds_Å": {"Al1–C2": 1.99, "C2–C5": 1.54, "C5–C7": 1.53, "C5–C11": 1.53, "Al1–C15": 1.99, "C15–C18": 1.54, "C18–C20": 1.53, "C18–C24": 1.53, "Al1–C28": 2.0, "C28–C31": 1.54, "C31–C33": 1.53, "C31–C37": 1.53, "Al1–I42": 3.14, "Ti41–I43": 2.83, "Ti41–I44": 2.78, "Ti41–I45": 2.84}, "bader_charge_e": -1.58, "bader_charges_e": {"Al1": 2.21, "C2": -0.67, "C5": 0.08, "C7": 0.02, "C11": 0.02, "C15": -0.67, "C18": 0.09, "C20": 0.01, "C24": 0.03, "C28": -0.66, "C31": 0.08, "C33": 0.02, "C37": 0.01, "Ti41": 1.05, "I42": -0.67, "I43": -0.62, "I44": -0.6, "I45": -0.6}, "work_function_eV": {"clean": 4.31, "with_it": 4.49}, "d_band_centre_of_the_bonded_atoms_when_clean_eV": 1.23, "moment_of_the_cell_μB": 0.67, "largest_move_of_a_slab_atom_Å": 0.11, "wavenumbers_cm-1": "25i 20 30 36 39 46 50 55 60 62 63 66 68 69 71 74 78 85 85 88 89 93 96 97 119 125 153 158 174 177 187 221 223 234 241 244 252 265 273 294 335 347 375 380 389 403 408 431 563 583 618 626 668 695 792 805 807 891 893 896 924 931 931 934 937 941 972 988 1001 1010 1049 1058 1128 1136 1141 1147 1157 1163 1175 1180 1190 1291 1296 1298 1301 1306 1310 1340 1341 1342 1358 1360 1362 1375 1385 1391 1419 1427 1430 1432 1434 1437 1439 1441 1448 1449 1450 1452 2782 2816 2873 2886 2887 2891 2905 2908 2909 2912 2914 2919 2921 2925 2926 2965 2969 2971 2976 2977 2978 2980 2985 2986 2996 2999 2999", "structure_Å": "Al1 0.00 0.00 4.47; C2 0.10 -1.95 4.85; H3 0.61 -2.11 5.82; H4 -0.94 -2.30 5.01; C5 0.79 -2.83 3.78; H6 0.61 -2.40 2.77; C7 2.30 -2.85 3.99; H8 2.82 -3.39 3.17; H9 2.56 -3.35 4.94; H10 2.72 -1.83 4.03; C11 0.23 -4.26 3.75; H12 -0.85 -4.26 3.52; H13 0.74 -4.88 2.99; H14 0.37 -4.75 4.73; C15 -1.23 1.11 5.57; H16 -2.25 0.69 5.43; H17 -0.99 0.88 6.63; C18 -1.29 2.64 5.39; H19 -0.31 3.06 5.67; C20 -1.57 3.04 3.94; H21 -2.53 2.63 3.60; H22 -1.62 4.14 3.83; H23 -0.79 2.67 3.25; C24 -2.34 3.26 6.32; H25 -2.15 3.01 7.37; H26 -2.36 4.36 6.23; H27 -3.35 2.89 6.06; C28 1.39 0.89 3.33; H29 2.07 0.14 2.88; H30 0.87 1.39 2.48; C31 2.20 1.93 4.13; H32 1.49 2.68 4.54; C33 2.91 1.27 5.31; H34 3.62 0.50 4.96; H35 3.48 2.00 5.90; H36 2.21 0.77 6.00; C37 3.21 2.70 3.26; H38 3.94 2.01 2.81; H39 2.70 3.22 2.44; H40 3.76 3.45 3.85; Ti41 -5.69 -0.93 1.54; I42 -2.27 -0.85 2.47; I43 -5.44 1.56 2.85; I44 -5.24 -3.39 2.74; I45 -8.28 -1.01 2.70; Ti(s) -5.68 -0.90 -1.21; Al(s) -3.28 -0.03 -0.05; Al(s) -8.11 -1.75 0.05; Al(s) -5.41 1.70 0.09; Al(s) -5.95 -3.48 0.03; Al(s) -1.13 -1.79 0.01"}}, "notes": ["Whatever has over nine atoms other than H is in a wider cell than the rest. Each energy is taken against its own cell's clean slab."], "doubts": ["Some of these results are doubtful; see the notes after them."], "notes_on_the_results": {"doubts": ["TiI4* has a moment in r²SCAN+rVV10 that differs from rev-vdW-DF2's by over 2 μB, so that energy may include the slab's own magnetism.", "The top has a moment in r²SCAN+rVV10 that differs from rev-vdW-DF2's by over 2 μB, so that energy may include the slab's own magnetism."]}, "run_times": ["a search for a fragment's poses with the learned potential PET-MAD (152 atoms): 2,064 s on 16 vCPUs (AMD EPYC).", "a search for a step's saddles with the learned potential PET-MAD (157 atoms): 7,467 s on 16 vCPUs (AMD EPYC).", "rev-vdW-DF2 search for a saddle and its ends in our DFT code, with the learned potential PET-MAD choosing the steps, 2 runs (157 atoms): 2,149 to 4,329 s each on 16 vCPUs (AMD EPYC, Intel Xeon).", "rev-vdW-DF2 relaxation of a slab in our DFT code (112 atoms): 39 s on 16 vCPUs (AMD EPYC).", "rev-vdW-DF2 single point on a slab in our DFT code, with a search for lower electronic states, 3 runs (112 to 157 atoms): 28 to 284 s each on 16 vCPUs (AMD EPYC, Intel Xeon).", "r²SCAN+rVV10 single point on a slab in our DFT code, with a search for lower electronic states, 2 runs (112 to 157 atoms): 76 to 1,242 s each on 16 vCPUs (AMD EPYC, Intel Xeon).", "optB88-vdW single point on a slab in our DFT code, with a search for lower electronic states, 2 runs (112 to 157 atoms): 32 to 599 s each on 16 vCPUs (AMD EPYC, Intel Xeon).", "RPBE single point on a slab in our DFT code, with a search for lower electronic states, 2 runs (112 to 157 atoms): 31 to 285 s each on 16 vCPUs (AMD EPYC, Intel Xeon).", "searches for saddles and their ends with a learned potential, and not DFT (157 atoms): 27 s on one shared H100.", "rev-vdW-DF2 force constants of an adsorbate by finite differences in our DFT code, 8 runs (157 atoms): 1,078 to 4,959 s each on 16 vCPUs (AMD EPYC, Intel Xeon)."]}